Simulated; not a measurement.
{"formula": "Ti7TaC8", "space_group": "Fm-3m", "property": "dilute substitutional solute", "of": {"solute": "Mg"}, "method": {"name": "r²SCAN supercell, relaxed in a fixed cell and corrected for its strain", "program": "dft", "known_error": "In pure non-magnetic metals, plain r²SCAN missed 22 measured heats of solution by 0.13 eV on average and up to 0.5, 32 changes of volume by 0.6 Å³ and up to 3.8, with transition metals' the worst, and 18 bindings with a vacancy by 0.07 eV and up to 0.2, and all three heats at saturation were 0.3 to 0.7 eV too high; no compound was checked."}, "notes": ["One atom of Mg took the place of one of Ti or Ta or C in a supercell of 96 atoms that repeats every 10.6 Å, and the atoms were relaxed in the fixed cell. Each of five unlike sites was calculated.", "No site between the atoms was calculated. Each relaxation kept its starting symmetry, so a lower form with less would have been missed. Zero-point motion and the entropy of vibrations are left out.", "An element's sites are numbered in the order in which the structure lists them.", "The values leave out spin–orbit coupling."], "structure": {"cell": {"a": 8.693}, "sites": [["Ti", "4a", 0, 0, 0], ["Ti", "24d", 0, 0.25, 0.25], ["Ta", "4b", 0.5, 0.5, 0.5], ["C", "8c", 0.25, 0.25, 0.25], ["C", "24e", 0.2489, 0, 0]], "relaxed_in": "r²SCAN", "starting_structure": "an ordered model of a disordered alloy, made by putting other elements into a structure from the Materials Project or the Crystallography Open Database and relaxing it with the learned potential PET-OMat"}, "values": {"replaces": "Ti", "site": ["Ti", "24d", 0, 0.25, 0.25], "heat_of_solution_from_its_element_eV": 2.01, "chemical_potential_of_the_replaced_atom_for_that_heat_from_its_element_eV": -1.97, "heat_of_solution_at_saturation_eV": 2.01, "change_of_volume_Å3_per_solute_atom": 2.2}, "ground_state": {"method": "r²SCAN", "program": "dft", "energy_above_hull_meV_per_atom": 0, "magnetic_order": "none"}, "notes_on_the_results": {"notes": ["Its heat of solution on Ti2 is 2.01 eV, counted from hcp Mg (space group P6_3/mmc). That is for the growth of the host that favours the solute most, with a chemical potential, counted from the element at 0 K, of −1.97 eV for Ti, in equilibrium with elemental C and solid Ti₅TaC₆ from Alexandria. It would be 2.11 eV on Ti1, 2.20 eV on Ta, 4.20 eV on C1 and 4.69 eV on C2, in the growth that favours each. So those differences aren't site preferences. In a growth in which the host is poorest in Ti, the Mg prefers the site of Ti2 to that of Ta by 0.28 eV. In a growth in which the host is poorest in Ta, the Mg prefers the site of Ti2 to that of Ta by 0.17 eV. In a growth in which the host is poorest in C, the Mg prefers the site of Ti2 to that of Ta by 0.28 eV. None of the compounds of Mg that were calculated would form first in that growth, so the heat at saturation is the same. The higher that is, the less dissolves.", "Relaxing moves the nearest atoms: 6 C by 0.07 Å outwards on average. By the cell's stress and the host's bulk modulus, each atom of Mg would swell the crystal by 2.2 Å³, or 22% of a mean atom's volume. No moment was put on the solute."]}, "run_times": {"this_property": ["Choice of a supercell: 1 s on 16 vCPUs (AMD EPYC).", "r²SCAN single point (16 atoms, 960 k-points): 2.0 min on 4 vCPUs (AMD EPYC 9R45).", "r²SCAN single point, 12 runs: from 51 s (16 atoms, 960 k-points) to 7.3 min (96 atoms, 160 k-points) on 16 vCPUs (AMD EPYC), summing to 32 min.", "r²SCAN relaxation in a fixed cell, 10 runs (96 atoms, 3×3×3 k-mesh): from 42 s (4 steps) to 2.8 min (8 steps) on 16 vCPUs (AMD EPYC), summing to 13 min.", "Together these used 12 vCPU-hours.", "Its runs, timed or not, include those on the perfect crystal, but not any shared ones behind its elements' energies and its competing phases."]}}